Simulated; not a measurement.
{"material": "amorphous Ti₈₅Pb₁₅ oxide", "nominal_atomic_percent": {"O": 64.91, "Pb": 5.26, "Ti": 29.82}, "how_its_cells_were_made": "The learned potential PET-MAD-S 1.6 cooled 6 melts of about 101 atoms (starting temperature 3000 to 3200 K) at 67 to 71 K/ps, with its pressure corrected to DFT's, to 45% of their starting temperature, and then to 300 K in a few ps. VASP, in r²SCAN+rVV10 without spin, then relaxed each glass's atoms and volume at 0 K. Springs kept the hot anions from pairing. So fast a quench leaves more disorder than a real glass has, and the composition may really crystallise or unmix.", "cell": "Number 2 of 6. One cell's values scatter about the glass's.", "atoms_in_the_cell": {"O": 65, "Pb": 5, "Ti": 30}, "structure": {"method": "A learned potential's quench, last relaxed in r²SCAN+rVV10 by our DFT code.", "cubic_cell_side_angstrom": 10.846, "positions_angstrom": {"O": [[4.54, 8.89, 0.83], [4.15, 5.86, 0.16], [0.25, 4.77, 3.79], [4.43, 3.96, 9.29], [1.43, 2.41, 5.06], [9.93, 8.15, 2.87], [9.57, 8.13, 7.67], [0.1, 9.98, 8.76], [3.85, 6.64, 2.5], [7.62, 7.0, 4.75], [8.35, 4.92, 3.01], [6.95, 4.38, 5.39], [6.93, 7.85, 7.16], [8.65, 5.51, 7.35], [3.34, 0.77, 6.24], [4.07, 2.29, 3.54], [0.43, 1.7, 10.76], [1.01, 6.08, 7.39], [10.23, 6.71, 5.36], [7.24, 3.73, 9.23], [6.24, 4.15, 0.62], [8.69, 8.65, 9.99], [10.3, 6.39, 9.6], [0.02, 10.37, 4.83], [1.92, 0.89, 8.58], [2.12, 0.77, 2.77], [7.01, 10.15, 0.8], [1.96, 10.58, 0.47], [5.92, 5.44, 7.8], [7.91, 10.52, 3.4], [9.42, 2.5, 4.11], [1.22, 6.34, 1.49], [8.51, 2.67, 6.9], [2.03, 4.08, 0.22], [1.97, 8.22, 9.12], [2.74, 4.38, 2.93], [4.43, 0.65, 1.22], [5.08, 6.65, 5.11], [8.55, 10.46, 7.57], [0.21, 8.64, 0.33], [3.89, 8.44, 6.89], [8.56, 1.76, 0.36], [1.12, 8.8, 6.65], [6.52, 6.83, 2.29], [6.27, 9.67, 9.07], [5.88, 1.39, 10.02], [10.03, 10.84, 2.05], [4.47, 10.24, 3.39], [6.08, 1.53, 4.73], [5.55, 2.99, 6.95], [10.62, 3.74, 9.18], [9.82, 4.32, 1.05], [8.99, 9.02, 5.5], [2.27, 6.43, 4.97], [2.04, 8.93, 2.58], [10.84, 1.1, 6.79], [10.73, 4.09, 6.41], [0.61, 2.65, 2.22], [3.87, 4.23, 5.5], [6.69, 1.73, 1.97], [2.58, 3.24, 7.63], [6.4, 6.75, 10.48], [3.84, 10.38, 9.53], [5.37, 4.57, 3.5], [3.61, 6.11, 7.57]], "Pb": [[2.52, 9.68, 4.94], [5.6, 0.62, 6.87], [8.48, 6.58, 0.93], [9.65, 1.27, 8.93], [3.35, 2.15, 10.2]], "Ti": [[10.35, 9.8, 6.67], [9.88, 3.86, 2.92], [0.69, 0.82, 1.53], [2.03, 10.14, 9.51], [5.43, 3.3, 4.92], [8.04, 0.42, 1.71], [4.08, 4.29, 7.49], [5.48, 10.42, 10.5], [3.75, 5.68, 4.14], [0.67, 5.57, 5.42], [5.3, 1.03, 3.06], [2.28, 7.55, 7.5], [10.4, 8.28, 9.49], [2.73, 5.41, 1.36], [5.81, 5.05, 9.91], [8.64, 7.21, 6.15], [5.18, 7.1, 6.84], [9.48, 9.69, 3.82], [1.97, 1.7, 6.89], [10.37, 5.26, 8.19], [5.16, 7.14, 1.1], [10.01, 2.52, 5.82], [0.65, 8.0, 1.92], [7.31, 4.09, 7.28], [7.82, 9.02, 8.38], [2.16, 2.57, 3.45], [0.29, 3.53, 0.1], [6.9, 5.65, 3.79], [6.98, 2.59, 0.0], [3.43, 10.06, 1.83]]}}, "density": {"method": "The volume that VASP's r²SCAN+rVV10 gave after the learned potential's quench.", "known_error": "It was 4% from the measured density (root mean square) in 45 oxide glasses and dense films.", "g_per_cm3": 4.57}, "thermal_conductivity": {"method": "Calculated by the harmonic theory of Allen and Feldman, in r²SCAN+rVV10 without spin, by our plane-wave PAW DFT code. That relaxed the cell's atoms again at its volume, to 0.003 eV/Å, and found its force constants by perturbation theory, at 500 eV and Γ. They were interpolated to 4×4×4 wavevectors, with the long-ranged forces of the Born charges. A mode's diffusivity sums its couplings to the others by the heat flux, and we gave that sum's delta function a Gaussian's standard deviation of 1.1 meV, which is four spacings of the lower half of the modes. The modes have Bose–Einstein statistics, and the structure is frozen at every temperature. Anharmonicity, the long free paths of sound waves, any electrons' heat and a film's interfaces are left out.", "known_error": "It usually reads low, and it failed its check on films. For about 55 bulk oxide glasses at room temperature, it gave a median 0.8 of the measured value, and 0.65 to 1.1 for eight in ten. About a quarter of those were measured as diffusivities, which we multiplied by our own heat capacities. For 19 oxide and nitride films the median was 0.8 too, but that range was 0.5 to 1.6, and it predicted the changes between one laboratory's films no better than assuming none. In–Zn and In–Ga–Zn oxides read 0.45 to 0.75, and no oxide of Hf or Zr could be checked. Other temperatures are nearly unchecked, and the cold values can be much lower still, as Si₃N₄'s was at 100 K.", "at_300_k_w_per_m_k": 0.888, "along_x_y_and_z_at_300_k_w_per_m_k": [0.965, 0.803, 0.894], "by_temperature_w_per_m_k": {"100 K": 0.406, "150 K": 0.591, "200 K": 0.724, "250 K": 0.819, "300 K": 0.888, "400 K": 0.973, "500 K": 1.02, "600 K": 1.05}}, "dielectric_response": {"method": "Perturbation theory in r²SCAN+rVV10 by our DFT code, on a shifted 2×2×2 mesh, with the ions' part from the harmonic modes at Γ. One soft mode can dominate that part in a cell.", "known_error": "These weren't themselves checked against measurements. In 356 oxide cells both constants were a median 2% above those of a method in VASP, whose static constant erred by about 25% against measured oxides. That one was 1.6 to 1.8 times too high for five of nine films with much La or Zr, and only 0.4 to 0.6 of the four highest measured constants, those of Nb₂O₅, SrTa₂O₆, LaLuO₃ and a bismuth borate.", "electronic_dielectric_constant": 5.16, "static_dielectric_constant": 28.8, "mean_born_charges_e": {"O": -2.62, "Pb": 3.43, "Ti": 5.1}}, "run_times": ["r²SCAN+rVV10 relaxation, perturbation theory with a field and Allen–Feldman sums in our DFT code (100 atoms): 629 s on 16 vCPUs (AMD EPYC)."]}